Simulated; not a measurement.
{"formula": "Sn2TeSe6", "space_group": "C2/m", "property": "refractive index and optical absorption", "method": {"name": "r²SCAN+rVV10 by independent particles, moved to HSE06's gap, without excitons, local fields, phonons or spin–orbit coupling", "program": "dft", "known_error": "In our tests on 54 crystals with direct gaps over 1.2 eV, it missed the refractive index measured below the gap by 3% on average, while Abbe numbers were about a quarter too high, and absorption near the edge was often only half the measured."}, "notes": ["Local fields would lower the index and the absorption most for light polarised perpendicular to its layers. In our tests on four layered semiconductors, that index less the one within the layers was 0.2 to 0.6 too high, so a large birefringence may be half the real one, and a small one many times too small or of the wrong sign. If p, d or f levels of Te form a band edge, spin–orbit coupling mixes them, which can shrink the spread between polarisations.", "Coordinates of k are in the reciprocal axes of the conventional cell."], "caution": "Some of these results are doubtful; see the notes after them.", "structure": {"cell": {"a": 16.674, "b": 3.864, "c": 7.734, "beta": 103.06}, "sites": [["Sn", "4i", 0.3327, 0, 0.6649], ["Te", "2a", 0, 0, 0], ["Se", "4i", 0.1725, 0, 0.0898], ["Se", "4i", 0.166, 0, 0.5824], ["Se", "4i", 0.5002, 0, 0.7376]], "relaxed_in": "r²SCAN+rVV10", "starting_structure": "a calculated one from the Alexandria database"}, "values": {"refractive_index_at_long_wavelengths": 3.64, "electronic_permittivity": 13.2, "refractive_index_at_589_nm": 3.35, "refractive_index_at_589_nm_by_polarisation": {"at 39° from c": 3.23, "along b": 3.39, "at 26° from a": 3.45}, "birefringence_at_long_wavelengths": 0.362, "birefringence_at_589_nm": 0.223, "abbe_number": null, "onset_of_direct_absorption_at_1_per_μm_eV": 1.37, "onset_above_band_gap_eV": 0.78, "onset_of_direct_absorption_at_10_per_μm_eV": 1.71, "direct_absorption_at_589_nm_per_μm": 31, "efficiency_of_an_ideal_solar_cell_0.5_μm_thick_by_direct_absorption_percent": 9.4}, "ground_state": {"method": "r²SCAN+rVV10", "program": "dft", "energy_above_hull_meV_per_atom": 8, "magnetic_order": "none"}, "notes_on_the_results": {"notes": ["Every transition is moved up by 0.29 eV, which makes the least direct gap 1.37 eV, as in HSE06. The band gap in HSE06 is 0.59 eV, and without phonons nothing is absorbed between the two.", "The transition across r²SCAN+rVV10's least direct gap, at the zone-boundary point k = (1, 0, −0.5), is allowed: its Kane energy 2|p|²/m is 1.21 eV, as a mean over polarisations.", "Some polarisation reaches 1 per μm at 1.37 eV, and at 1.65 eV all of them do, a spread of 0.28 eV. The first polarisation lies nearly perpendicular to the ab plane and the last along b, 90° apart.", "Up to 8 eV, the mean ε₂, smoothed, has peaks of 14 at 1.9 eV, 20 at 3.7 eV and 11 at 5.9 eV.", "Light of 589 nm lies above the direct gap, so the index there is the real part of a complex one, which we haven't tested and which can change fast with the wavelength. The mean index doesn't rise from 656 nm to 486, where it is 4.39 and 4.12, so it has no Abbe number.", "Sunlight (AM1.5G) offers 62.7 mA/cm² above the band gap of 0.59 eV, of which a film 500 nm thick on a mirror, with no reflection at its front, absorbs 33.4 by direct transitions. With only the radiative loss of a perfect absorber with that gap, a film's efficiency would be 9.4%. With so indirect a gap a real film also absorbs with a phonon's help, as silicon does, and could be far more efficient.", "Spin–orbit coupling, which is left out, narrows the least direct gap by 0.08 eV, and may move the onsets by as much.", "The onsets share the error of HSE06's gap. In our tests on 27 semiconductors to which it gave under 1 eV, HSE06 missed the measured gap by 0.2 eV on average.", "The remaining notes are on the crystal's structure and ground state.", "In r²SCAN+rVV10, a gap as narrow as this crystal's is often half the real one, or less."]}, "run_times": {"this_property": ["HSE06 single point with band energies (9 atoms, 80 k-points, bands at 7 k-points): 60 s on 16 vCPUs (AMD EPYC).", "r²SCAN+rVV10 single point with independent-particle optics, 2 runs (9 atoms, 162 k-points): 40 s (1 k-point for the optics, 15 empty bands) and 24 min (44 empty bands) on 4 vCPUs (AMD EPYC).", "Together these used 1.9 vCPU-hours."]}}